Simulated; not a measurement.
{"formula": "Ba2Ge2Te5", "space_group": "Pna2_1", "property": "point defect", "of": {"defect": "I on Te's site", "site": ["Te", "4a", 0.0811, 0.7013, 0.5549]}, "method": {"name": "r²SCAN+rVV10 supercell at one k-point, searched from several starting structures in PBEsol, corrected for its size, and set against HSE06's band edges", "program": "VASP 6.6.1, with our DFT code for the band edges and the permittivity, and pydefect 0.10.1 for the correction"}, "notes": ["Charges from +1 to −1 were calculated, in a supercell of 72 atoms whose images lie 13.6 Å apart. There, at one mean-value k-point, away from Γ, VASP relaxed twelve defect structures with PBEsol, and then, with r²SCAN+rVV10, the best at each charge that the defect held. A relaxation stops, often at its first step in the second functional, once it is predicted to gain under 4 meV more in the first or 8 meV in the second, and that gain is counted. One that runs out of steps may have up to 50 meV left. The size correction (after Kumagai and Oba) uses a static permittivity of 13.5 to 14.6 by axis. Of three sites it is on the one that is lowest at a charge of +1, by 0.36 and 0.80 eV in PBEsol. Its other charges were started only there, and on another site its levels may differ. Of the five sites that Te has, only three were calculated.", "The remaining notes are on the crystal's structure and ground state.", "Without spin–orbit coupling, a narrow gap in r²SCAN+rVV10 of a compound of Sb, Te, Hg or Tl can be too wide as well as too narrow."], "caution": "Some of these results are doubtful; see the notes after them.", "structure": {"cell": {"a": 13.426, "b": 9.211, "c": 9.993}, "sites": [["Ba", "4a", 0.1658, 0.1044, 0], ["Ba", "4a", 0.181, 0.0613, 0.4829], ["Ge", "4a", 0.0223, 0.3213, 0.6901], ["Ge", "4a", 0.0634, 0.5246, 0.3563], ["Te", "4a", 0.0044, 0.9545, 0.2382], ["Te", "4a", 0.0551, 0.6774, 0.9483], ["Te", "4a", 0.0811, 0.7013, 0.5549], ["Te", "4a", 0.2116, 0.3766, 0.2624], ["Te", "4a", 0.2151, 0.3441, 0.7178]], "relaxed_in": "r²SCAN+rVV10", "starting_structure": "a calculated one from the Materials Project"}, "values": {"host_band_gap_eV": 1.35, "stable_charges": [1, 0, -1], "transition_levels": [{"charges": "+1/0", "above_valence_band_eV": 1.08, "below_conduction_band_eV": 0.26}, {"charges": "0/-1", "above_valence_band_eV": 1.15, "below_conduction_band_eV": 0.2}], "formation_energy_with_fermi_level_at_valence_band_top_eV": {"+1": -0.19, "0": 0.89, "-1": 2.04}, "formation_energy_with_fermi_level_in_mid_gap_eV": 0.48, "growth_for_these_energies": {"favours_the_defect": "most", "chemical_potentials_from_elements_at_0_K_eV": {"I": -1.06, "Te": -0.18}, "in_equilibrium_with": ["elemental Ge", "I₂ gas at 1000 K and 1 bar", "solid BaI₂ from the Materials Project"]}, "unpaired_electrons": {"+1": 0, "0": 1, "-1": 0}, "capture_of_a_carrier": {"charge_before": 0, "captures": "hole", "zero_phonon_line_eV": 1.08, "relaxation_energy_eV": 0.26, "mean_phonon_energy_meV": 13, "huang_rhys_factor": 20.5, "classical_barrier_to_nonradiative_capture_eV": 0.65, "emission_peak_if_radiative_eV": 0.82, "emission_width_at_300_K_eV": 0.28}}, "ground_state": {"method": "r²SCAN+rVV10", "program": "our DFT code", "energy_above_hull_meV_per_atom": 0, "magnetic_order": "none"}, "notes_on_the_results": {"notes": ["Aligned by the mean electrostatic potential, HSE06's valence-band top lies 0.24 eV below r²SCAN+rVV10's, and its conduction-band bottom 0.14 eV above r²SCAN+rVV10's, whose gap is 0.96 eV with the supercell's settings. These values leave out spin–orbit coupling, which narrows the ground state's gap by 0.04 eV. Unless it is said below, a deep level stays put while those edges move, so its depth changes by that edge's shift.", "At a charge of +1, it has 3 Ba at 3.56 to 3.75 Å, 4 Ge at 3.73 to 4.13 Å and 6 Te at 3.94 to 4.15 Å, where Te had 4 Ge at 2.58 to 4.14 Å, 3 Ba at 3.56 to 3.81 Å and 6 Te at 3.83 to 4.09 Å, and one Ge atom has moved 1.3 Å away from the defect's site. At a charge of 0, with one unpaired electron and 68% of the atoms' spin on four Te and two Ge, it has 3 Ba at 3.55 to 3.74 Å, 4 Ge at 3.61 to 4.16 Å and 6 Te at 3.94 to 4.22 Å, where Te had 3 Ge at 2.58 to 4.14 Å, 3 Ba at 3.56 to 3.81 Å and 6 Te at 3.83 to 4.09 Å, and one Ge atom has moved 1.4 Å away from the defect's site. At a charge of −1, it has 3 Ge at 3.37 to 4.01 Å, 3 Ba at 3.55 to 3.78 Å and 4 Te at 3.85 to 4.11 Å, where Te had 2 Ge at 2.58 to 3.83 Å, 3 Ba at 3.56 to 3.81 Å and 4 Te at 3.83 to 4.09 Å, and one Ge atom has moved 1.5 Å away from the defect's site.", "At a charge of 0 the defect can capture a hole from the valence-band top, which frees 1.08 eV. The atoms then move, by 4.8 amu^½ Å in mass-weighted distance, and give 0.26 eV to phonons, so the emission peaks at 0.82 eV. Of that relaxation, 0.05 eV is the correction for the cell's size, mostly for the ions' polarisation beyond it. The motion and its forces are only those within the cell. By the forces that set off that motion, the phonons' mean energy is 13 meV, and so the Huang–Rhys factor is 20. That makes the band 0.14 eV wide at half its height in the cold, and 0.28 eV at 300 K. The two states' parabolas cross 0.65 eV up, which is the classical barrier to capture without light. Any error in HSE06's gap passes into these energies. Stiff modes rule the phonons' mean energy, so the Huang–Rhys factor is a lower bound. In our tests in GaN, this method's emission peaks were 0.15 to 0.9 eV too low.", "I₂ is taken as no richer than at 1000 K and 1 bar, and all else is at 0 K. With the Fermi level less than 0.19 eV above the valence-band top its energy is below zero, so it would form until it had pushed the Fermi level back.", "The charge 0 is stable by only 0.03 eV, which is within this method's error, so it may not be stable at all. Only the nearest neighbours are listed, so longer bonds may be left out."], "on_the_method": {"known_error": "Twenty donors' levels were 0.15 eV from measured ones on average, but the seven deeper than 0.1 eV were 0.4 off and the worst 1.4; formation energies were 0.5 eV off for Schottky and Frenkel pairs, nearly all in halides, and a like calculation of neutral oxygen vacancies was 0.8 eV off."}}, "run_times": {"this_property": ["Our DFT code, r²SCAN single point (36 atoms, 8 k-points): 46 s on 4 vCPUs (AMD EPYC).", "Our DFT code, r²SCAN single point (36 atoms, 36 k-points): 34 s on 16 vCPUs (AMD EPYC).", "Our DFT code, r²SCAN single point with band energies, 4 runs (36 atoms, 8 k-points): from 39 s (bands at 14 k-points) to 1.8 min (bands at 53 k-points) on 16 vCPUs (AMD EPYC), summing to 4.3 min.", "Our DFT code, HSE06 single point with band energies (36 atoms, 4 k-points, bands at 3 k-points): 6.3 min on 32 vCPUs (Intel Xeon).", "Our DFT code, r²SCAN single point with band energies (36 atoms, 24 k-points, bands at 4 k-points): 44 s on 16 vCPUs (Intel Xeon).", "Our DFT code, r²SCAN DFPT Γ-point phonons, permittivity and Born charges with their ground state (36 atoms, 24 k-points, further k-points of its own for the field's response): 23 min on 16 vCPUs (Intel Xeon).", "pydefect, finite-size charge corrections, 13 runs: 2 to 3 s each on 4 vCPUs (AMD EPYC), summing to 33 s.", "Its runs, timed or not, include those on the perfect crystal, and any on an element, but not those behind its hull of competing phases."]}}